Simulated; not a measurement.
{"formula": "La3Rh7Ir2", "space_group": "R-3m", "property": "orbital make-up of the electronic states", "method": {"name": "r²SCAN, with Löwdin's projections of the states", "program": "our DFT code", "known_error": "In our tests on 61 crystals, our DFT code and VASP agreed within 0.05 eV on a centre and 1 point on a share nine times in ten, but another choice of orbitals often changes a share by 10 to 60% of itself, and typically moves a centre by 0.1 eV, or by 0.3 for an early metal's d and 0.7 for a metal's p."}, "notes": ["Our DFT code projects the states on free atoms' orbitals, made orthogonal by Löwdin's method, and our own script averages over energy, so counts and shares are approximate.", "A shell's centre is the mean energy of the middle 80% of its filled states, over all its element's atoms, and its marks are the means around their 10% and 90% points. Its count includes its share of the bonds, so a formally empty shell has one too.", "Energies are from the Fermi level, and states are counted down to −12 eV, or −17 for La 5d. A shell may have gaps between its marks, so its centre is a mean and needn't be a level. Weight in a distant band can pull a mark far out, and the centre too.", "Densities of states are of both spins, and are converged to about 5%, except beside narrow peaks and in dips. Those at the Fermi level are averaged over about 0.1 eV, so beside a steep edge they take in its tail.", "The rest of the states lies in shells that aren't named, such as most elements' outer s, or in no orbital, as between the atoms. Most metals' empty p shells aren't projected on, so their neighbours' counts and shares take in part of that weight.", "The d shell of La is wide enough to take in part of the neighbours' states, so its weight in the filled states and at the Fermi level can be too high.", "The f shell of La is empty in the free atom, so its count is mixed in from other states, and its weight in the filled states and at the Fermi level depends much on the projection.", "These states are calculated without spin–orbit coupling, which would split Ir 5d."], "values": {"filled_shells": {"La 5d": {"electrons_per_atom": 2.2, "centre_eV": -2.52, "lower_mark_eV": -4.8, "upper_mark_eV": -0.6}, "La 4f": {"electrons_per_atom": 0.2, "centre_eV": -1.68, "lower_mark_eV": -3.9, "upper_mark_eV": -0.3}, "Rh 4d": {"electrons_per_atom": 8.2, "centre_eV": -2.46, "lower_mark_eV": -4.5, "upper_mark_eV": -0.7}, "Ir 5d": {"electrons_per_atom": 7.9, "centre_eV": -2.72, "lower_mark_eV": -4.9, "upper_mark_eV": -0.4}}, "states_at_the_fermi_level_per_eV_per_atom": 1.02, "mean_states_per_eV_per_atom_in_ranges_from_the_fermi_level": {"−1.5 to 0 eV": 1.46, "−0.3 to 0 eV": 1.09, "0 to 0.3 eV": 0.82, "0 to 1.5 eV": 0.67}, "shares_at_the_fermi_level_percent": {"Rh 4d": 55, "Ir 5d": 26, "La 5d": 8, "La 4f": 2, "the rest": 9}, "states_at_the_fermi_level_per_eV_per_atom_of_its_element": {"La 5d": 0.34, "La 4f": 0.066, "Rh 4d": 0.97, "Ir 5d": 1.58}}, "structure": {"cell": {"a": 5.343, "c": 26.545}, "sites": [["La", "3a", 0, 0, 0], ["La", "6c", 0, 0, 0.1383], ["Rh", "3b", 0, 0, 0.5], ["Rh", "18h", 0.165, 0.835, 0.4136], ["Ir", "6c", 0, 0, 0.3319]], "relaxed_in": "r²SCAN", "starting_structure": "a calculated one from the Alexandria database"}, "ground_state": {"method": "r²SCAN", "program": "our DFT code", "energy_above_hull_meV_per_atom": 50, "magnetic_order": "none"}, "notes_on_the_results": {"notes": ["Within 1.5 eV of the Fermi level the density of states, per eV and atom and averaged over about 0.1 eV, is highest (1.76) at −1.35 eV. Within 1.5 eV of the Fermi level it is lowest (0.43) at the upper end of that range."]}, "run_times": {"this_property": ["Our DFT code, r²SCAN single point with density of states (12 atoms, 8×8×8 k-mesh, 15×15×15 k-mesh for the density of states): 48 s on 16 vCPUs (AMD EPYC)."]}}